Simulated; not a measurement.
{"formula": "ScMgIr2", "space_group": "P4/mmm", "property": "orbital make-up of the electronic states", "method": {"name": "r²SCAN, with Löwdin's projections of the states", "program": "our DFT code", "known_error": "In our tests on 61 crystals, our DFT code and VASP agreed within 0.05 eV on a centre and 1 point on a share nine times in ten, but another choice of orbitals often changes a share by 10 to 60% of itself, and typically moves a centre by 0.1 eV, or by 0.3 for an early metal's d and 0.7 for a metal's p."}, "notes": ["Our DFT code projects the states on free atoms' orbitals, made orthogonal by Löwdin's method, and our own script averages over energy, so counts and shares are approximate.", "A shell's centre is the mean energy of the middle 80% of its filled states, over all its element's atoms, and its marks are the means around their 10% and 90% points. Its count includes its share of the bonds, so a formally empty shell has one too.", "Energies are from the Fermi level, and states are counted down to −12 eV, or −17 for Sc 3d. A shell may have gaps between its marks, so its centre is a mean and needn't be a level. Weight in a distant band can pull a mark far out, and the centre too.", "Densities of states are of both spins, and are converged to about 5%, except beside narrow peaks and in dips. Those at the Fermi level are averaged over about 0.1 eV, so beside a steep edge they take in its tail.", "The rest of the states lies in shells that aren't named, such as most elements' outer s, or in no orbital, as between the atoms. Most metals' empty p shells aren't projected on, so their neighbours' counts and shares take in part of that weight.", "The d shell of Sc is wide enough to take in part of the neighbours' states, so its weight in the filled states and at the Fermi level can be too high.", "These states are calculated without spin–orbit coupling, which would split Ir 5d."], "values": {"filled_shells": {"Sc 3d": {"electrons_per_atom": 1.9, "centre_eV": -2.45, "lower_mark_eV": -4.3, "upper_mark_eV": -0.6}, "Ir 5d": {"electrons_per_atom": 8.3, "centre_eV": -2.32, "lower_mark_eV": -3.9, "upper_mark_eV": -0.9}}, "states_at_the_fermi_level_per_eV_per_atom": 0.31, "mean_states_per_eV_per_atom_in_ranges_from_the_fermi_level": {"−1.5 to 0 eV": 0.98, "−0.3 to 0 eV": 0.36, "0 to 0.3 eV": 0.29, "0 to 1.5 eV": 0.23}, "shares_at_the_fermi_level_percent": {"Ir 5d": 43, "Sc 3d": 18, "the rest": 39}, "states_at_the_fermi_level_per_eV_per_atom_of_its_element": {"Sc 3d": 0.23, "Ir 5d": 0.27}}, "structure": {"cell": {"a": 3.166, "c": 6.235}, "sites": [["Sc", "1a", 0, 0, 0], ["Mg", "1b", 0, 0, 0.5], ["Ir", "2h", 0.5, 0.5, 0.2555]], "relaxed_in": "r²SCAN", "starting_structure": "a calculated one from the Alexandria database"}, "ground_state": {"method": "r²SCAN", "program": "our DFT code", "energy_above_hull_meV_per_atom": 6, "magnetic_order": "none"}, "notes_on_the_results": {"notes": ["Within 1.5 eV of the Fermi level the density of states, per eV and atom and averaged over about 0.1 eV, is highest (1.64) at −1.30 eV. Within 1.5 eV of the Fermi level it is lowest (0.094) at +1.10 eV."]}, "run_times": {"this_property": ["Our DFT code, r²SCAN single point with density of states (4 atoms, 726 k-points, 4,851-point k-mesh for the density of states): 19 s on 4 vCPUs (AMD EPYC)."]}}